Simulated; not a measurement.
{"material": "amorphous La₀.₈Zr₀.₂O₁.₆ on 4H-SiC", "family": "amorphous insulators on GaN and silicon carbide", "design": {"channel": "4H-SiC", "host": "La", "guest": "Zr", "share": 0.2, "nitrogen": 0}, "what": "one cell of amorphous La₀.₈Zr₀.₂O₁.₆", "formula": "La28Zr7O56", "method": "Quenched from the melt with the learned potential PET-MAD, which also gave the vibrations, and relaxed with its cell in r²SCAN (our DFT code). The gap with vibrations is from one snapshot, so its difference from the gap at rest is noisy. A gap is at Γ. It passes over one filled level for every 20 anions, and up to as many empty ones that are spread over fewer than ten atoms. The optical permittivity is from r²SCAN in VASP.", "check_against_measurements": {"summary": "Barriers for holes were compared with 18 photoemission values from three groups, mostly of simple oxides on GaN. A change of insulator within one group's values was 0.63 eV off, against 1.03 eV for predicting no change, but among the metal oxides alone it was hardly better than predicting no change. Barriers for electrons failed the same check (1.6 eV off, no better than no change), and oxynitrides, the interface's own dipole and the other properties are unchecked.", "properties": {"barrier for holes": {"bar": "missed, with an error in a change of 0.63 eV, where 0.5 was allowed and predicting no change gives 1.03", "least_change_taken_as_resolved": "0.65 eV"}}, "failed": {"barrier for electrons": "an error in a change of 1.63 eV, against a bar of 0.50 and 1.60 for predicting no change"}}, "known_limit": "Against 12 measured cases on GaN and SiC, ten of this method's conduction edges were within about 0.8 eV, as often high as low. MgO's was about 3 eV too low, and that of an oxide of Al and Ti 1.5 eV too high. So a change in the barrier for electrons between insulators was no better than predicting none.", "caveats": ["By our own rule, a cell is partly crystallised if its cations' strongest Bragg peak is over half a perfect crystal's. Glassy ones have 0.15 to 0.4 of it, and some lie between.", "The hybrid's gaps of these glasses can miss those of real films by about 2 eV either way. Silica's is 9.9 eV against a measured 8.9 (Afanas'ev and Stesmans, 2000), and MgO's barriers on GaN are 2.3 eV for holes and 0.1 for electrons, against a measured 1.2 and 2.8 (Supardan and colleagues, 2019)."], "quench_ps": 13.8, "partly_crystallised": true, "density_g_cm3": 6.125, "optical_permittivity_zz": 4.32, "gap_ev": {"r2scan": 4.276, "hse06": 5.312, "dielectric_dependent_pbe0": 5.893, "dielectric_dependent_pbe0_with_vibrations": 5.487}, "cations": {"La": {"anions_around": 6.607, "median_bond_angstrom": 2.48}, "Zr": {"anions_around": 5.714, "median_bond_angstrom": 2.093}}, "largest_force_left_ev_angstrom": 0.016, "structure_from_learned_potential": {"lattice_angstrom": [[11.297, 0.0, 0.0], [0.0, 11.297, 0.0], [0.0, 0.0, 11.297]], "sites_fractional": [["La", 0.8357, 0.6112, 0.1703], ["La", 0.3684, 0.8353, 0.9239], ["O", 0.1808, 0.655, 0.2585], ["O", 0.2319, 0.202, 0.3303], ["La", 0.0549, 0.8677, 0.9626], ["O", 0.383, 0.6776, 0.0641], ["Zr", 0.6295, 0.3998, 0.6658], ["O", 0.7365, 0.1395, 0.092], ["La", 0.3708, 0.7792, 0.2411], ["Zr", 0.8702, 0.5445, 0.4842], ["O", 0.9576, 0.2174, 0.8198], ["O", 0.373, 0.9328, 0.7304], ["La", 0.7784, 0.2059, 0.4956], ["Zr", 0.2612, 0.0709, 0.7692], ["O", 0.0055, 0.8624, 0.515], ["O", 0.0287, 0.0305, 0.3006], ["O", 0.5178, 0.2195, 0.2325], ["La", 0.7349, 0.869, 0.982], ["O", 0.9774, 0.6703, 0.023], ["O", 0.6783, 0.2359, 0.7177], ["Zr", 0.3951, 0.3026, 0.884], ["O", 0.2289, 0.2524, 0.8192], ["O", 0.9545, 0.8135, 0.7884], ["O", 0.4764, 0.6766, 0.8266], ["O", 0.0234, 0.4486, 0.4412], ["O", 0.9727, 0.1759, 0.5539], ["O", 0.5947, 0.3481, 0.4937], ["O", 0.3219, 0.2159, 0.0505], ["O", 0.7855, 0.4399, 0.0515], ["O", 0.4332, 0.1293, 0.8393], ["La", 0.7494, 0.8452, 0.4693], ["La", 0.3953, 0.841, 0.5406], ["Zr", 0.0738, 0.779, 0.655], ["La", 0.1313, 0.0456, 0.4828], ["O", 0.7519, 0.0202, 0.3347], ["La", 0.5385, 0.0421, 0.3395], ["O", 0.5364, 0.4822, 0.1983], ["O", 0.8219, 0.4041, 0.595], ["O", 0.7334, 0.7302, 0.8389], ["Zr", 0.6204, 0.6779, 0.7123], ["O", 0.6762, 0.6996, 0.0966], ["La", 0.9, 0.5951, 0.8318], ["La", 0.5182, 0.1071, 0.0424], ["O", 0.4549, 0.3613, 0.7255], ["O", 0.5557, 0.3142, 0.9779], ["O", 0.0566, 0.4591, 0.8494], ["O", 0.2094, 0.0107, 0.9326], ["O", 0.7301, 0.6434, 0.5565], ["La", 0.2132, 0.5632, 0.4438], ["La", 0.0522, 0.8175, 0.2962], ["O", 0.1818, 0.8529, 0.123], ["O", 0.5516, 0.931, 0.936], ["O", 0.8539, 0.2366, 0.3015], ["O", 0.5915, 0.8333, 0.631], ["O", 0.4156, 0.9789, 0.1688], ["O", 0.2319, 0.1636, 0.6112], ["O", 0.7677, 0.4887, 0.3403], ["La", 0.7709, 0.2523, 0.907], ["O", 0.986, 0.6189, 0.6277], ["O", 0.6909, 0.506, 0.7965], ["La", 0.5828, 0.0298, 0.7212], ["La", 0.5565, 0.5583, 0.0008], ["Zr", 0.8735, 0.0721, 0.2028], ["La", 0.1811, 0.5962, 0.0503], ["O", 0.0122, 0.1692, 0.1134], ["O", 0.2539, 0.905, 0.38], ["O", 0.9023, 0.9089, 0.1225], ["O", 0.764, 0.0415, 0.8542], ["O", 0.3896, 0.6717, 0.4154], ["La", 0.5526, 0.5456, 0.4072], ["O", 0.5149, 0.5563, 0.6195], ["La", 0.3788, 0.2807, 0.5306], ["O", 0.1932, 0.7218, 0.8668], ["La", 0.2183, 0.059, 0.1646], ["O", 0.4827, 0.0779, 0.5288], ["O", 0.8906, 0.6966, 0.3618], ["O", 0.1268, 0.9618, 0.6956], ["O", 0.3655, 0.4301, 0.3897], ["La", 0.3634, 0.3597, 0.1972], ["La", 0.6909, 0.3342, 0.2026], ["La", 0.0505, 0.3003, 0.297], ["La", 0.1004, 0.2916, 0.9692], ["O", 0.2341, 0.7082, 0.6073], ["La", 0.3168, 0.5593, 0.7468], ["O", 0.3342, 0.4633, 0.9448], ["O", 0.234, 0.4307, 0.6073], ["O", 0.5562, 0.8429, 0.3787], ["O", 0.1468, 0.4065, 0.1469], ["La", 0.0558, 0.3423, 0.6605], ["O", 0.7616, 0.018, 0.5898], ["La", 0.9175, 0.0337, 0.7196]]}, "structure_after_r2scan": {"lattice_angstrom": [[11.084, 0.195, 0.205], [0.195, 11.666, -0.067], [0.205, -0.067, 11.379]], "sites_fractional": [["La", 0.8379, 0.5829, 0.1608], ["La", 0.3715, 0.8378, 0.934], ["O", 0.1743, 0.6697, 0.2726], ["O", 0.211, 0.2044, 0.3086], ["La", 0.058, 0.8539, 0.9561], ["O", 0.3899, 0.6812, 0.0775], ["Zr", 0.6622, 0.3939, 0.6749], ["O", 0.7298, 0.1394, 0.1003], ["La", 0.3611, 0.7893, 0.2472], ["Zr", 0.8692, 0.5468, 0.4747], ["O", 0.9685, 0.2161, 0.8233], ["O", 0.3801, 0.9379, 0.7326], ["La", 0.7572, 0.1695, 0.4927], ["Zr", 0.2645, 0.073, 0.7629], ["O", 0.0164, 0.8674, 0.4819], ["O", 0.0308, 0.0209, 0.2834], ["O", 0.5082, 0.2076, 0.2414], ["La", 0.7387, 0.8524, 0.9726], ["O", 0.9912, 0.6857, 0.0682], ["O", 0.7103, 0.2381, 0.718], ["Zr", 0.3999, 0.3032, 0.8854], ["O", 0.2333, 0.2557, 0.8185], ["O", 0.9646, 0.8198, 0.7783], ["O", 0.4737, 0.6785, 0.8415], ["O", 0.0264, 0.4463, 0.4433], ["O", 0.9663, 0.1718, 0.5538], ["O", 0.6091, 0.3639, 0.5109], ["O", 0.32, 0.2192, 0.0466], ["O", 0.8039, 0.4052, 0.063], ["O", 0.4378, 0.1348, 0.8311], ["La", 0.7419, 0.8401, 0.4678], ["La", 0.3971, 0.8167, 0.5525], ["Zr", 0.0671, 0.796, 0.6291], ["La", 0.1353, 0.0522, 0.4672], ["O", 0.748, 0.0107, 0.3363], ["La", 0.5027, 0.0328, 0.35], ["O", 0.532, 0.4729, 0.2036], ["O", 0.8468, 0.4359, 0.6292], ["O", 0.7416, 0.7372, 0.8131], ["Zr", 0.6082, 0.6758, 0.713], ["O", 0.6896, 0.6775, 0.0721], ["La", 0.8929, 0.59, 0.7821], ["La", 0.52, 0.1044, 0.0438], ["O", 0.4719, 0.3767, 0.735], ["O", 0.5568, 0.3074, 0.9807], ["O", 0.043, 0.4616, 0.8364], ["O", 0.1995, 0.0085, 0.9194], ["O", 0.7133, 0.6238, 0.5546], ["La", 0.2081, 0.5619, 0.4515], ["La", 0.0222, 0.813, 0.2691], ["O", 0.1857, 0.859, 0.1222], ["O", 0.5548, 0.9286, 0.9355], ["O", 0.8419, 0.2219, 0.3084], ["O", 0.5921, 0.8306, 0.6332], ["O", 0.4083, 0.9794, 0.1567], ["O", 0.2412, 0.1642, 0.6045], ["O", 0.7812, 0.4736, 0.3378], ["La", 0.7803, 0.2424, 0.9238], ["O", 0.9784, 0.6444, 0.5947], ["O", 0.6773, 0.5186, 0.8004], ["La", 0.591, 0.0192, 0.7274], ["La", 0.5462, 0.5503, 0.0047], ["Zr", 0.8685, 0.0708, 0.2009], ["La", 0.1903, 0.6005, 0.0705], ["O", 0.002, 0.1781, 0.1077], ["O", 0.3101, 0.9393, 0.406], ["O", 0.8968, 0.9198, 0.1053], ["O", 0.7657, 0.0402, 0.862], ["O", 0.3817, 0.669, 0.4036], ["La", 0.5457, 0.5442, 0.413], ["O", 0.4732, 0.6031, 0.616], ["La", 0.3943, 0.2941, 0.5569], ["O", 0.2041, 0.7133, 0.8905], ["La", 0.2007, 0.0645, 0.1423], ["O", 0.5366, 0.1137, 0.5319], ["O", 0.8725, 0.6879, 0.3549], ["O", 0.1338, 0.9651, 0.672], ["O", 0.3671, 0.4227, 0.402], ["La", 0.3527, 0.345, 0.2095], ["La", 0.6819, 0.3241, 0.2126], ["La", 0.0278, 0.3078, 0.2921], ["La", 0.0955, 0.3099, 0.9673], ["O", 0.2246, 0.7066, 0.6132], ["La", 0.3081, 0.5647, 0.7569], ["O", 0.332, 0.4603, 0.9521], ["O", 0.2324, 0.4362, 0.6179], ["O", 0.5554, 0.8385, 0.3841], ["O", 0.133, 0.4158, 0.1506], ["La", 0.0566, 0.3321, 0.6577], ["O", 0.7734, 0.9991, 0.5974], ["La", 0.9237, 0.0438, 0.7229]]}, "run_times": ["r²SCAN and HSE06 on the channel's crystal in our DFT code (8 atoms): 8 s on 16 vCPUs (Intel Xeon).", "melt, quench and vibrations of the glass with PET-MAD, 6 runs (91 atoms): 1,679 to 1,784 s each on 4 vCPUs (AMD EPYC).", "r²SCAN relaxation of the glass in our DFT code, 6 runs (91 atoms): 136 to 759 s each on 16 vCPUs (AMD EPYC, Intel Xeon).", "levels of the glass in our DFT code, once with HSE06 and twice with dielectric-dependent PBE0, 6 runs (91 atoms): 269 to 463 s each on 16 vCPUs (AMD EPYC, Intel Xeon).", "melt and quench of the insulator on the channel with PET-MAD, 10 runs (271 atoms): 779 to 1,864 s each on 16 vCPUs (AMD EPYC, Intel Xeon).", "r²SCAN relaxation of the stack in our DFT code, 10 runs (367 atoms): 236 to 747 s each on 16 vCPUs (AMD EPYC, Intel Xeon)."]}